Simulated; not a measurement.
{"material": "amorphous La₀.₇Lu₀.₃O₁.₀₉N₀.₂₇ on 4H-SiC", "family": "amorphous insulators on GaN and silicon carbide", "design": {"channel": "4H-SiC", "host": "La", "guest": "Lu", "share": 0.3, "nitrogen": 0.2}, "what": "one periodic stack of amorphous La₀.₇Lu₀.₃O₁.₀₉N₀.₂₇ and 4H-SiC(0001), with two interfaces", "formula": "La25Lu11C120H24N12O48Si120", "method": "Quenched from the melt with the learned potential PET-MAD, and partly relaxed in r²SCAN with the channel's inner planes held. The barriers use this stack's line-up, HSE06 edges for the channel, and dielectric-dependent PBE0 edges for the vibrating glass. The channel is two mirrored halves, whose backs are capped with hydrogen and face each other across a gap.", "check_against_measurements": {"summary": "Barriers for holes were compared with 18 photoemission values from three groups, mostly of simple oxides on GaN. A change of insulator within one group's values was 0.63 eV off, against 1.03 eV for predicting no change, but among the metal oxides alone it was hardly better than predicting no change. Barriers for electrons failed the same check (1.6 eV off, no better than no change), and oxynitrides, the interface's own dipole and the other properties are unchecked.", "properties": {"barrier for holes": {"bar": "missed, with an error in a change of 0.63 eV, where 0.5 was allowed and predicting no change gives 1.03", "least_change_taken_as_resolved": "0.65 eV"}}, "failed": {"barrier for electrons": "an error in a change of 1.63 eV, against a bar of 0.50 and 1.60 for predicting no change"}}, "known_limit": "Against 12 measured cases on GaN and SiC, ten of this method's conduction edges were within about 0.8 eV, as often high as low. MgO's was about 3 eV too low, and that of an oxide of Al and Ti 1.5 eV too high. So a change in the barrier for electrons between insulators was no better than predicting none.", "caveats": ["By our own rule, a cell is partly crystallised if its cations' strongest Bragg peak is over half a perfect crystal's. Glassy ones have 0.15 to 0.4 of it, and some lie between.", "The hybrid's gaps of these glasses can miss those of real films by about 2 eV either way. Silica's is 9.9 eV against a measured 8.9 (Afanas'ev and Stesmans, 2000), and MgO's barriers on GaN are 2.3 eV for holes and 0.1 for electrons, against a measured 1.2 and 2.8 (Supardan and colleagues, 2019)."], "caution": "Some of these results are doubtful; see the notes after them.", "quench_ps": 13.8, "partly_crystallised": false, "strongest_bragg_peak_of_the_cations": 0.383, "barriers_ev": {"electrons": -0.018, "holes": 0.383}, "r2scan_gap_at_one_k_point_ev": 1.602, "largest_force_left_ev_angstrom": 0.111, "structure_from_learned_potential": {"lattice_angstrom": [[9.228, 5.328, 0.0], [-9.228, 5.328, 0.0], [0.0, 0.0, 45.939]], "sites_fractional": [["Si", 0.0023, 0.5003, 0.5976], ["Si", 0.1674, 0.8323, 0.5979], ["Si", 0.0018, 0.9977, 0.5838], ["Si", 0.1636, 0.3265, 0.5964], ["Si", 0.3336, 0.6652, 0.6002], ["Si", 0.3298, 0.1589, 0.5969], ["Si", 0.4982, 0.4964, 0.5969], ["Si", 0.6695, 0.8332, 0.598], ["Si", 0.5017, 0.9993, 0.5981], ["Si", 0.6647, 0.3305, 0.5978], ["Si", 0.8329, 0.6681, 0.5979], ["Si", 0.8361, 0.1695, 0.5964], ["C", 0.1688, 0.6667, 0.5841], ["C", 0.334, 0.9965, 0.5831], ["C", 0.1694, 0.1658, 0.581], ["C", 0.3307, 0.4975, 0.5842], ["C", 0.5014, 0.8316, 0.5847], ["C", 0.4976, 0.3285, 0.5835], ["C", 0.6663, 0.666, 0.5835], ["C", 0.8335, 0.0002, 0.5821], ["C", 0.6676, 0.166, 0.5836], ["C", 0.8328, 0.4996, 0.5842], ["C", 0.0005, 0.8293, 0.5821], ["C", 0.0012, 0.3337, 0.5827], ["Si", 0.1678, 0.6668, 0.5426], ["Si", 0.3341, 0.9992, 0.5421], ["Si", 0.1687, 0.1681, 0.5401], ["Si", 0.3326, 0.5004, 0.5425], ["Si", 0.4995, 0.8323, 0.5428], ["Si", 0.4999, 0.3324, 0.5422], ["Si", 0.666, 0.6661, 0.5422], ["Si", 0.8317, 0.0, 0.5405], ["Si", 0.6666, 0.1669, 0.5422], ["Si", 0.8327, 0.4996, 0.5425], ["Si", 0.0001, 0.831, 0.5405], ["Si", 0.0002, 0.3342, 0.5418], ["C", 0.1667, 0.5, 0.5281], ["C", 0.3333, 0.8333, 0.5281], ["C", 0.1667, 1.0, 0.5281], ["C", 0.3333, 0.3333, 0.5281], ["C", 0.5, 0.6667, 0.5281], ["C", 0.5, 0.1667, 0.5281], ["C", 0.6667, 0.5, 0.5281], ["C", 0.8333, 0.8333, 0.5281], ["C", 0.6667, 1.0, 0.5281], ["C", 0.8333, 0.3333, 0.5281], ["C", 0.0, 0.6667, 0.5281], ["C", 0.0, 0.1667, 0.5281], ["Si", 0.1667, 0.5, 0.4869], ["Si", 0.3333, 0.8333, 0.4869], ["Si", 0.1667, 1.0, 0.4869], ["Si", 0.3333, 0.3333, 0.4869], ["Si", 0.5, 0.6667, 0.4869], ["Si", 0.5, 0.1667, 0.4869], ["Si", 0.6667, 0.5, 0.4869], ["Si", 0.8333, 0.8333, 0.4869], ["Si", 0.6667, 1.0, 0.4869], ["Si", 0.8333, 0.3333, 0.4869], ["Si", 0.0, 0.6667, 0.4869], ["Si", 0.0, 0.1667, 0.4869], ["C", 0.1667, 0.6667, 0.4732], ["C", 0.3333, 0.0, 0.4732], ["C", 0.1667, 0.1667, 0.4732], ["C", 0.3333, 0.5, 0.4732], ["C", 0.5, 0.8333, 0.4732], ["C", 0.5, 0.3333, 0.4732], ["C", 0.6667, 0.6667, 0.4732], ["C", 0.8333, 0.0, 0.4732], ["C", 0.6667, 0.1667, 0.4732], ["C", 0.8333, 0.5, 0.4732], ["C", 0.0, 0.8333, 0.4732], ["C", 0.0, 0.3333, 0.4732], ["Si", 0.1667, 0.6667, 0.4321], ["Si", 0.3333, 0.0, 0.4321], ["Si", 0.1667, 0.1667, 0.4321], ["Si", 0.3333, 0.5, 0.4321], ["Si", 0.5, 0.8333, 0.4321], ["Si", 0.5, 0.3333, 0.4321], ["Si", 0.6667, 0.6667, 0.4321], ["Si", 0.8333, 0.0, 0.4321], ["Si", 0.6667, 0.1667, 0.4321], ["Si", 0.8333, 0.5, 0.4321], ["Si", 0.0, 0.8333, 0.4321], ["Si", 0.0, 0.3333, 0.4321], ["C", 1.0, 0.5, 0.4185], ["C", 0.1667, 0.8333, 0.4185], ["C", 0.0, 0.0, 0.4185], ["C", 0.1667, 0.3333, 0.4185], ["C", 0.3333, 0.6667, 0.4185], ["C", 0.3333, 0.1667, 0.4185], ["C", 0.5, 0.5, 0.4185], ["C", 0.6667, 0.8333, 0.4185], ["C", 0.5, 1.0, 0.4185], ["C", 0.6667, 0.3333, 0.4185], ["C", 0.8333, 0.6667, 0.4185], ["C", 0.8333, 0.1667, 0.4185], ["Si", 1.0, 0.5, 0.3773], ["Si", 0.1667, 0.8333, 0.3773], ["Si", 0.0, 0.0, 0.3773], ["Si", 0.1667, 0.3333, 0.3773], ["Si", 0.3333, 0.6667, 0.3773], ["Si", 0.3333, 0.1667, 0.3773], ["Si", 0.5, 0.5, 0.3773], ["Si", 0.6667, 0.8333, 0.3773], ["Si", 0.5, 1.0, 0.3773], ["Si", 0.6667, 0.3333, 0.3773], ["Si", 0.8333, 0.6667, 0.3773], ["Si", 0.8333, 0.1667, 0.3773], ["C", 0.1667, 0.6667, 0.3636], ["C", 0.3333, 0.0, 0.3636], ["C", 0.1667, 0.1667, 0.3636], ["C", 0.3333, 0.5, 0.3636], ["C", 0.5, 0.8333, 0.3636], ["C", 0.5, 0.3333, 0.3636], ["C", 0.6667, 0.6667, 0.3636], ["C", 0.8333, 0.0, 0.3636], ["C", 0.6667, 0.1667, 0.3636], ["C", 0.8333, 0.5, 0.3636], ["C", 0.0, 0.8333, 0.3636], ["C", 0.0, 0.3333, 0.3636], ["H", 0.1667, 0.6667, 0.3403], ["H", 0.3333, 0.0, 0.3403], ["H", 0.1667, 0.1667, 0.3403], ["H", 0.3333, 0.5, 0.3403], ["H", 0.5, 0.8333, 0.3403], ["H", 0.5, 0.3333, 0.3403], ["H", 0.6667, 0.6667, 0.3403], ["H", 0.8333, 0.0, 0.3403], ["H", 0.6667, 0.1667, 0.3403], ["H", 0.8333, 0.5, 0.3403], ["H", 0.0, 0.8333, 0.3403], ["H", 0.0, 0.3333, 0.3403], ["Si", 0.0056, 0.513, 0.0008], ["Si", 0.1616, 0.8395, 0.9998], ["Si", 0.0009, 0.0082, 0.9994], ["Si", 0.163, 0.3388, 0.9987], ["Si", 0.3361, 0.6695, 0.9993], ["Si", 0.3314, 0.1714, 0.9981], ["Si", 0.499, 0.4977, 0.0006], ["Si", 0.6658, 0.8359, 0.9998], ["Si", 0.4931, 0.0003, 0.997], ["Si", 0.6739, 0.3386, 0.0002], ["Si", 0.8325, 0.6706, 0.0026], ["Si", 0.833, 0.1712, 0.0008], ["C", 0.1722, 0.676, 0.0138], ["C", 0.3305, 0.0048, 0.0127], ["C", 0.167, 0.173, 0.0132], ["C", 0.3327, 0.5013, 0.0133], ["C", 0.5004, 0.8369, 0.0132], ["C", 0.5018, 0.3332, 0.0133], ["C", 0.6636, 0.6683, 0.0139], ["C", 0.8325, 0.0029, 0.0134], ["C", 0.6641, 0.167, 0.0133], ["C", 0.8362, 0.506, 0.0148], ["C", 0.9976, 0.8397, 0.0144], ["C", 0.9989, 0.3397, 0.0138], ["Si", 0.1683, 0.6687, 0.0547], ["Si", 0.3331, 0.0011, 0.054], ["Si", 0.167, 0.1678, 0.0543], ["Si", 0.3329, 0.5, 0.0545], ["Si", 0.4999, 0.8342, 0.0542], ["Si", 0.4998, 0.3324, 0.0545], ["Si", 0.6662, 0.667, 0.055], ["Si", 0.8331, 0.0004, 0.0546], ["Si", 0.6656, 0.1661, 0.0544], ["Si", 0.8338, 0.5009, 0.0554], ["Si", 0.9996, 0.8344, 0.0551], ["Si", 0.0, 0.3344, 0.0547], ["C", 0.1667, 0.5, 0.0684], ["C", 0.3333, 0.8333, 0.0684], ["C", 0.1667, 1.0, 0.0684], ["C", 0.3333, 0.3333, 0.0684], ["C", 0.5, 0.6667, 0.0684], ["C", 0.5, 0.1667, 0.0684], ["C", 0.6667, 0.5, 0.0684], ["C", 0.8333, 0.8333, 0.0684], ["C", 0.6667, 1.0, 0.0684], ["C", 0.8333, 0.3333, 0.0684], ["C", 0.0, 0.6667, 0.0684], ["C", 0.0, 0.1667, 0.0684], ["Si", 0.1667, 0.5, 0.1096], ["Si", 0.3333, 0.8333, 0.1096], ["Si", 0.1667, 1.0, 0.1096], ["Si", 0.3333, 0.3333, 0.1096], ["Si", 0.5, 0.6667, 0.1096], ["Si", 0.5, 0.1667, 0.1096], ["Si", 0.6667, 0.5, 0.1096], ["Si", 0.8333, 0.8333, 0.1096], ["Si", 0.6667, 1.0, 0.1096], ["Si", 0.8333, 0.3333, 0.1096], ["Si", 0.0, 0.6667, 0.1096], ["Si", 0.0, 0.1667, 0.1096], ["C", 0.1667, 0.6667, 0.1233], ["C", 0.3333, 0.0, 0.1233], ["C", 0.1667, 0.1667, 0.1233], ["C", 0.3333, 0.5, 0.1233], ["C", 0.5, 0.8333, 0.1233], ["C", 0.5, 0.3333, 0.1233], ["C", 0.6667, 0.6667, 0.1233], ["C", 0.8333, 0.0, 0.1233], ["C", 0.6667, 0.1667, 0.1233], ["C", 0.8333, 0.5, 0.1233], ["C", 0.0, 0.8333, 0.1233], ["C", 0.0, 0.3333, 0.1233], ["Si", 0.1667, 0.6667, 0.1644], ["Si", 0.3333, 0.0, 0.1644], ["Si", 0.1667, 0.1667, 0.1644], ["Si", 0.3333, 0.5, 0.1644], ["Si", 0.5, 0.8333, 0.1644], ["Si", 0.5, 0.3333, 0.1644], ["Si", 0.6667, 0.6667, 0.1644], ["Si", 0.8333, 0.0, 0.1644], ["Si", 0.6667, 0.1667, 0.1644], ["Si", 0.8333, 0.5, 0.1644], ["Si", 0.0, 0.8333, 0.1644], ["Si", 0.0, 0.3333, 0.1644], ["C", 1.0, 0.5, 0.178], ["C", 0.1667, 0.8333, 0.178], ["C", 0.0, 0.0, 0.178], ["C", 0.1667, 0.3333, 0.178], ["C", 0.3333, 0.6667, 0.178], ["C", 0.3333, 0.1667, 0.178], ["C", 0.5, 0.5, 0.178], ["C", 0.6667, 0.8333, 0.178], ["C", 0.5, 1.0, 0.178], ["C", 0.6667, 0.3333, 0.178], ["C", 0.8333, 0.6667, 0.178], ["C", 0.8333, 0.1667, 0.178], ["Si", 1.0, 0.5, 0.2192], ["Si", 0.1667, 0.8333, 0.2192], ["Si", 0.0, 0.0, 0.2192], ["Si", 0.1667, 0.3333, 0.2192], ["Si", 0.3333, 0.6667, 0.2192], ["Si", 0.3333, 0.1667, 0.2192], ["Si", 0.5, 0.5, 0.2192], ["Si", 0.6667, 0.8333, 0.2192], ["Si", 0.5, 1.0, 0.2192], ["Si", 0.6667, 0.3333, 0.2192], ["Si", 0.8333, 0.6667, 0.2192], ["Si", 0.8333, 0.1667, 0.2192], ["C", 0.1667, 0.6667, 0.233], ["C", 0.3333, 0.0, 0.233], ["C", 0.1667, 0.1667, 0.233], ["C", 0.3333, 0.5, 0.233], ["C", 0.5, 0.8333, 0.233], ["C", 0.5, 0.3333, 0.233], ["C", 0.6667, 0.6667, 0.233], ["C", 0.8333, 0.0, 0.233], ["C", 0.6667, 0.1667, 0.233], ["C", 0.8333, 0.5, 0.233], ["C", 0.0, 0.8333, 0.233], ["C", 0.0, 0.3333, 0.233], ["H", 0.1667, 0.6667, 0.2563], ["H", 0.3333, 0.0, 0.2563], ["H", 0.1667, 0.1667, 0.2563], ["H", 0.3333, 0.5, 0.2563], ["H", 0.5, 0.8333, 0.2563], ["H", 0.5, 0.3333, 0.2563], ["H", 0.6667, 0.6667, 0.2563], ["H", 0.8333, 0.0, 0.2563], ["H", 0.6667, 0.1667, 0.2563], ["H", 0.8333, 0.5, 0.2563], ["H", 0.0, 0.8333, 0.2563], ["H", 0.0, 0.3333, 0.2563], ["O", 0.3246, 0.5504, 0.7672], ["O", 0.018, 0.5378, 0.9659], ["O", 0.1587, 0.8367, 0.6329], ["La", 0.3616, 0.4072, 0.7364], ["N", 0.2561, 0.1422, 0.7469], ["O", 0.6667, 0.5208, 0.6839], ["O", 0.47, 0.098, 0.7919], ["La", 0.4883, 0.8048, 0.7406], ["O", 0.3044, 0.1429, 0.6318], ["Lu", 0.5882, 0.1532, 0.8701], ["N", 0.9532, 0.5707, 0.7625], ["O", 0.6793, 0.6107, 0.9133], ["Lu", 0.1046, 0.7937, 0.7556], ["La", 0.381, 0.8728, 0.8239], ["O", 0.0618, 0.0197, 0.9032], ["O", 0.532, 0.6183, 0.8518], ["N", 0.3543, 0.0369, 0.8616], ["O", 0.1358, 0.8394, 0.9649], ["N", 0.939, 0.0971, 0.6846], ["O", 0.1263, 0.119, 0.844], ["O", 0.9397, 0.0713, 0.7895], ["N", 0.872, 0.372, 0.6896], ["O", 0.8463, 0.1598, 0.6316], ["Lu", 0.8265, 0.5029, 0.658], ["La", 0.0925, 0.8874, 0.8656], ["Lu", 0.4575, 0.1154, 0.7389], ["O", 0.0048, 0.0174, 0.964], ["O", 0.517, 0.8611, 0.6889], ["O", 0.1479, 0.3412, 0.9635], ["O", 0.6667, 0.8299, 0.9635], ["N", 0.4279, 0.7321, 0.9013], ["Lu", 0.5114, 0.6501, 0.9366], ["La", 0.7425, 0.6009, 0.7325], ["N", 0.9259, 0.8318, 0.7513], ["O", 0.0559, 0.3112, 0.9003], ["O", 0.5057, 0.005, 0.6336], ["Lu", 0.6994, 0.5853, 0.8668], ["La", 0.8321, 0.8074, 0.7996], ["Lu", 0.4466, 0.5938, 0.8065], ["La", 0.6113, 0.3845, 0.7999], ["O", 0.6879, 0.203, 0.9112], ["Lu", 0.3526, 0.2499, 0.8592], ["O", 0.0026, 0.496, 0.6331], ["N", 0.2491, 0.6026, 0.8288], ["La", 0.4471, 0.3039, 0.6664], ["O", 0.8952, 0.3193, 0.8041], ["N", 0.6464, 0.0161, 0.8471], ["O", 0.3372, 0.6676, 0.636], ["La", 0.0037, 0.0667, 0.7339], ["O", 0.6548, 0.0806, 0.7441], ["N", 0.4765, 0.9869, 0.9603], ["O", 0.3287, 0.1866, 0.9622], ["O", 0.4746, 0.121, 0.6913], ["La", 0.6971, 0.1127, 0.6731], ["O", 0.8477, 0.6873, 0.6328], ["Lu", 0.6209, 0.8308, 0.8722], ["O", 0.5963, 0.3511, 0.8582], ["Lu", 0.6682, 0.0212, 0.9382], ["La", 0.0889, 0.3855, 0.6692], ["O", 0.3075, 0.8705, 0.7327], ["O", 0.5041, 0.4914, 0.9652], ["O", 0.6004, 0.3492, 0.7481], ["O", 0.5563, 0.826, 0.7941], ["O", 0.8212, 0.5999, 0.8282], ["La", 0.3267, 0.8833, 0.6687], ["La", 0.241, 0.0974, 0.7966], ["La", 0.5358, 0.3327, 0.9313], ["N", 0.3536, 0.35, 0.9009], ["La", 0.866, 0.3468, 0.739], ["La", 0.1186, 0.3328, 0.7939], ["La", 0.9264, 0.371, 0.933], ["La", 0.9138, 0.8121, 0.934], ["O", 0.6615, 0.3277, 0.6339], ["O", 0.7638, 0.9493, 0.9064], ["O", 0.5582, 0.6523, 0.7217], ["Lu", 0.172, 0.2077, 0.9323], ["O", 0.6334, 0.5995, 0.7825], ["O", 0.4968, 0.4921, 0.632], ["O", 0.7011, 0.354, 0.9653], ["O", 0.0452, 0.7334, 0.9035], ["O", 0.3217, 0.4275, 0.6883], ["La", 0.5392, 0.6677, 0.6686], ["La", 0.0073, 0.5687, 0.8125], ["O", 0.0721, 0.3115, 0.7453], ["O", 0.1416, 0.8356, 0.8037], ["La", 0.9356, 0.1033, 0.8717], ["O", 0.8297, 0.8324, 0.8577], ["La", 0.2809, 0.8076, 0.9324], ["O", 0.8349, 0.1724, 0.9649], ["O", 0.1432, 0.2848, 0.6309], ["La", 0.9653, 0.0159, 0.645], ["O", 0.7, 0.853, 0.6332], ["La", 0.2818, 0.5158, 0.8763], ["N", 0.3742, 0.3482, 0.812], ["O", 0.3442, 0.6643, 0.9637], ["La", 0.7179, 0.0808, 0.7958]]}, "structure_after_r2scan": {"lattice_angstrom": [[9.228, 5.328, 0.0], [-9.228, 5.328, 0.0], [0.0, 0.0, 45.939]], "sites_fractional": [["Si", 0.0024, 0.4993, 0.5963], ["Si", 0.1679, 0.8311, 0.5979], ["Si", 0.0016, 0.9968, 0.5854], ["Si", 0.1631, 0.3255, 0.596], ["Si", 0.3321, 0.6627, 0.6], ["Si", 0.3296, 0.1582, 0.5968], ["Si", 0.4982, 0.4952, 0.5969], ["Si", 0.6691, 0.8321, 0.5978], ["Si", 0.5013, 0.9977, 0.5981], ["Si", 0.6652, 0.3292, 0.5975], ["Si", 0.8324, 0.667, 0.5977], ["Si", 0.8359, 0.1682, 0.5965], ["C", 0.1689, 0.6661, 0.5837], ["C", 0.3343, 0.9959, 0.5832], ["C", 0.1689, 0.1646, 0.5809], ["C", 0.3309, 0.4963, 0.5841], ["C", 0.5003, 0.83, 0.5847], ["C", 0.4981, 0.328, 0.5835], ["C", 0.6658, 0.6648, 0.5834], ["C", 0.8332, 0.9991, 0.582], ["C", 0.6672, 0.1644, 0.5835], ["C", 0.8326, 0.4987, 0.5839], ["C", 0.0007, 0.8288, 0.5822], ["C", 0.0005, 0.3322, 0.5823], ["Si", 0.1682, 0.667, 0.5425], ["Si", 0.3342, 0.999, 0.5423], ["Si", 0.1683, 0.1676, 0.5402], ["Si", 0.3326, 0.5002, 0.5426], ["Si", 0.4992, 0.8318, 0.5429], ["Si", 0.4999, 0.3321, 0.5423], ["Si", 0.6658, 0.6658, 0.5423], ["Si", 0.8319, 0.9999, 0.5406], ["Si", 0.6666, 0.1667, 0.5423], ["Si", 0.8324, 0.4995, 0.5424], ["Si", 0.0002, 0.8311, 0.5407], ["Si", 0.0, 0.3338, 0.5417], ["C", 0.1667, 0.5, 0.5281], ["C", 0.3333, 0.8333, 0.5281], ["C", 0.1667, 1.0, 0.5281], ["C", 0.3333, 0.3333, 0.5281], ["C", 0.5, 0.6667, 0.5281], ["C", 0.5, 0.1667, 0.5281], ["C", 0.6667, 0.5, 0.5281], ["C", 0.8333, 0.8333, 0.5281], ["C", 0.6667, 1.0, 0.5281], ["C", 0.8333, 0.3333, 0.5281], ["C", 0.0, 0.6667, 0.5281], ["C", 0.0, 0.1667, 0.5281], ["Si", 0.1667, 0.5, 0.4869], ["Si", 0.3333, 0.8333, 0.4869], ["Si", 0.1667, 1.0, 0.4869], ["Si", 0.3333, 0.3333, 0.4869], ["Si", 0.5, 0.6667, 0.4869], ["Si", 0.5, 0.1667, 0.4869], ["Si", 0.6667, 0.5, 0.4869], ["Si", 0.8333, 0.8333, 0.4869], ["Si", 0.6667, 1.0, 0.4869], ["Si", 0.8333, 0.3333, 0.4869], ["Si", 0.0, 0.6667, 0.4869], ["Si", 0.0, 0.1667, 0.4869], ["C", 0.1667, 0.6667, 0.4732], ["C", 0.3333, 0.0, 0.4732], ["C", 0.1667, 0.1667, 0.4732], ["C", 0.3333, 0.5, 0.4732], ["C", 0.5, 0.8333, 0.4732], ["C", 0.5, 0.3333, 0.4732], ["C", 0.6667, 0.6667, 0.4732], ["C", 0.8333, 0.0, 0.4732], ["C", 0.6667, 0.1667, 0.4732], ["C", 0.8333, 0.5, 0.4732], ["C", 0.0, 0.8333, 0.4732], ["C", 0.0, 0.3333, 0.4732], ["Si", 0.1667, 0.6667, 0.4321], ["Si", 0.3333, 0.0, 0.4321], ["Si", 0.1667, 0.1667, 0.4321], ["Si", 0.3333, 0.5, 0.4321], ["Si", 0.5, 0.8333, 0.4321], ["Si", 0.5, 0.3333, 0.4321], ["Si", 0.6667, 0.6667, 0.4321], ["Si", 0.8333, 0.0, 0.4321], ["Si", 0.6667, 0.1667, 0.4321], ["Si", 0.8333, 0.5, 0.4321], ["Si", 0.0, 0.8333, 0.4321], ["Si", 0.0, 0.3333, 0.4321], ["C", 1.0, 0.5, 0.4185], ["C", 0.1667, 0.8333, 0.4185], ["C", 0.0, 0.0, 0.4185], ["C", 0.1667, 0.3333, 0.4185], ["C", 0.3333, 0.6667, 0.4185], ["C", 0.3333, 0.1667, 0.4185], ["C", 0.5, 0.5, 0.4185], ["C", 0.6667, 0.8333, 0.4185], ["C", 0.5, 1.0, 0.4185], ["C", 0.6667, 0.3333, 0.4185], ["C", 0.8333, 0.6667, 0.4185], ["C", 0.8333, 0.1667, 0.4185], ["Si", 1.0, 0.5, 0.3773], ["Si", 0.1667, 0.8333, 0.3773], ["Si", 0.0, 0.0, 0.3773], ["Si", 0.1667, 0.3333, 0.3773], ["Si", 0.3333, 0.6667, 0.3773], ["Si", 0.3333, 0.1667, 0.3773], ["Si", 0.5, 0.5, 0.3773], ["Si", 0.6667, 0.8333, 0.3773], ["Si", 0.5, 1.0, 0.3773], ["Si", 0.6667, 0.3333, 0.3773], ["Si", 0.8333, 0.6667, 0.3773], ["Si", 0.8333, 0.1667, 0.3773], ["C", 0.1667, 0.6667, 0.3636], ["C", 0.3333, 0.0, 0.3636], ["C", 0.1667, 0.1667, 0.3636], ["C", 0.3333, 0.5, 0.3636], ["C", 0.5, 0.8333, 0.3636], ["C", 0.5, 0.3333, 0.3636], ["C", 0.6667, 0.6667, 0.3636], ["C", 0.8333, 0.0, 0.3636], ["C", 0.6667, 0.1667, 0.3636], ["C", 0.8333, 0.5, 0.3636], ["C", 0.0, 0.8333, 0.3636], ["C", 0.0, 0.3333, 0.3636], ["H", 0.1667, 0.6667, 0.3403], ["H", 0.3333, 0.0, 0.3403], ["H", 0.1667, 0.1667, 0.3403], ["H", 0.3333, 0.5, 0.3403], ["H", 0.5, 0.8333, 0.3403], ["H", 0.5, 0.3333, 0.3403], ["H", 0.6667, 0.6667, 0.3403], ["H", 0.8333, 0.0, 0.3403], ["H", 0.6667, 0.1667, 0.3403], ["H", 0.8333, 0.5, 0.3403], ["H", 0.0, 0.8333, 0.3403], ["H", 0.0, 0.3333, 0.3403], ["Si", 0.0068, 0.5112, 0.0005], ["Si", 0.1622, 0.8369, 0.9993], ["Si", 0.0006, 0.0087, 0.9989], ["Si", 0.1624, 0.3369, 0.9984], ["Si", 0.3365, 0.6675, 0.9993], ["Si", 0.3302, 0.1693, 0.9979], ["Si", 0.4968, 0.4939, 0.0004], ["Si", 0.6669, 0.8368, 0.9998], ["Si", 0.492, 0.998, 0.9965], ["Si", 0.6717, 0.3359, 0.0001], ["Si", 0.8323, 0.6679, 0.0089], ["Si", 0.8314, 0.1695, 0.0005], ["C", 0.1721, 0.6742, 0.0136], ["C", 0.3295, 0.0028, 0.0125], ["C", 0.1664, 0.1714, 0.013], ["C", 0.3324, 0.4993, 0.0133], ["C", 0.5007, 0.8355, 0.0131], ["C", 0.501, 0.3315, 0.0133], ["C", 0.6635, 0.6668, 0.0135], ["C", 0.833, 0.0025, 0.0134], ["C", 0.6631, 0.1655, 0.0131], ["C", 0.8361, 0.5032, 0.0149], ["C", 0.9974, 0.8383, 0.0139], ["C", 0.9981, 0.3381, 0.0134], ["Si", 0.1688, 0.6684, 0.0545], ["Si", 0.3333, 0.0007, 0.0538], ["Si", 0.1668, 0.1679, 0.0541], ["Si", 0.3324, 0.4991, 0.0543], ["Si", 0.5001, 0.8345, 0.0541], ["Si", 0.4991, 0.3315, 0.0544], ["Si", 0.6653, 0.6667, 0.0557], ["Si", 0.8331, 0.0009, 0.0545], ["Si", 0.6648, 0.1654, 0.0541], ["Si", 0.8338, 0.4995, 0.056], ["Si", 0.0004, 0.835, 0.0556], ["Si", 0.0, 0.3342, 0.0545], ["C", 0.1667, 0.5, 0.0684], ["C", 0.3333, 0.8333, 0.0684], ["C", 0.1667, 1.0, 0.0684], ["C", 0.3333, 0.3333, 0.0684], ["C", 0.5, 0.6667, 0.0684], ["C", 0.5, 0.1667, 0.0684], ["C", 0.6667, 0.5, 0.0684], ["C", 0.8333, 0.8333, 0.0684], ["C", 0.6667, 1.0, 0.0684], ["C", 0.8333, 0.3333, 0.0684], ["C", 0.0, 0.6667, 0.0684], ["C", 0.0, 0.1667, 0.0684], ["Si", 0.1667, 0.5, 0.1096], ["Si", 0.3333, 0.8333, 0.1096], ["Si", 0.1667, 1.0, 0.1096], ["Si", 0.3333, 0.3333, 0.1096], ["Si", 0.5, 0.6667, 0.1096], ["Si", 0.5, 0.1667, 0.1096], ["Si", 0.6667, 0.5, 0.1096], ["Si", 0.8333, 0.8333, 0.1096], ["Si", 0.6667, 1.0, 0.1096], ["Si", 0.8333, 0.3333, 0.1096], ["Si", 0.0, 0.6667, 0.1096], ["Si", 0.0, 0.1667, 0.1096], ["C", 0.1667, 0.6667, 0.1233], ["C", 0.3333, 0.0, 0.1233], ["C", 0.1667, 0.1667, 0.1233], ["C", 0.3333, 0.5, 0.1233], ["C", 0.5, 0.8333, 0.1233], ["C", 0.5, 0.3333, 0.1233], ["C", 0.6667, 0.6667, 0.1233], ["C", 0.8333, 0.0, 0.1233], ["C", 0.6667, 0.1667, 0.1233], ["C", 0.8333, 0.5, 0.1233], ["C", 0.0, 0.8333, 0.1233], ["C", 0.0, 0.3333, 0.1233], ["Si", 0.1667, 0.6667, 0.1644], ["Si", 0.3333, 0.0, 0.1644], ["Si", 0.1667, 0.1667, 0.1644], ["Si", 0.3333, 0.5, 0.1644], ["Si", 0.5, 0.8333, 0.1644], ["Si", 0.5, 0.3333, 0.1644], ["Si", 0.6667, 0.6667, 0.1644], ["Si", 0.8333, 0.0, 0.1644], ["Si", 0.6667, 0.1667, 0.1644], ["Si", 0.8333, 0.5, 0.1644], ["Si", 0.0, 0.8333, 0.1644], ["Si", 0.0, 0.3333, 0.1644], ["C", 1.0, 0.5, 0.178], ["C", 0.1667, 0.8333, 0.178], ["C", 0.0, 0.0, 0.178], ["C", 0.1667, 0.3333, 0.178], ["C", 0.3333, 0.6667, 0.178], ["C", 0.3333, 0.1667, 0.178], ["C", 0.5, 0.5, 0.178], ["C", 0.6667, 0.8333, 0.178], ["C", 0.5, 1.0, 0.178], ["C", 0.6667, 0.3333, 0.178], ["C", 0.8333, 0.6667, 0.178], ["C", 0.8333, 0.1667, 0.178], ["Si", 1.0, 0.5, 0.2192], ["Si", 0.1667, 0.8333, 0.2192], ["Si", 0.0, 0.0, 0.2192], ["Si", 0.1667, 0.3333, 0.2192], ["Si", 0.3333, 0.6667, 0.2192], ["Si", 0.3333, 0.1667, 0.2192], ["Si", 0.5, 0.5, 0.2192], ["Si", 0.6667, 0.8333, 0.2192], ["Si", 0.5, 1.0, 0.2192], ["Si", 0.6667, 0.3333, 0.2192], ["Si", 0.8333, 0.6667, 0.2192], ["Si", 0.8333, 0.1667, 0.2192], ["C", 0.1667, 0.6667, 0.233], ["C", 0.3333, 0.0, 0.233], ["C", 0.1667, 0.1667, 0.233], ["C", 0.3333, 0.5, 0.233], ["C", 0.5, 0.8333, 0.233], ["C", 0.5, 0.3333, 0.233], ["C", 0.6667, 0.6667, 0.233], ["C", 0.8333, 0.0, 0.233], ["C", 0.6667, 0.1667, 0.233], ["C", 0.8333, 0.5, 0.233], ["C", 0.0, 0.8333, 0.233], ["C", 0.0, 0.3333, 0.233], ["H", 0.1667, 0.6667, 0.2563], ["H", 0.3333, 0.0, 0.2563], ["H", 0.1667, 0.1667, 0.2563], ["H", 0.3333, 0.5, 0.2563], ["H", 0.5, 0.8333, 0.2563], ["H", 0.5, 0.3333, 0.2563], ["H", 0.6667, 0.6667, 0.2563], ["H", 0.8333, 0.0, 0.2563], ["H", 0.6667, 0.1667, 0.2563], ["H", 0.8333, 0.5, 0.2563], ["H", 0.0, 0.8333, 0.2563], ["H", 0.0, 0.3333, 0.2563], ["O", 0.3376, 0.556, 0.7662], ["O", 0.0165, 0.5366, 0.9656], ["O", 0.1609, 0.8335, 0.6331], ["La", 0.3566, 0.396, 0.7371], ["N", 0.2649, 0.1334, 0.7469], ["O", 0.6714, 0.5122, 0.6834], ["O", 0.4778, 0.0881, 0.7916], ["La", 0.4983, 0.7956, 0.7415], ["O", 0.3041, 0.1431, 0.6317], ["Lu", 0.586, 0.1421, 0.8697], ["N", 0.957, 0.5146, 0.7708], ["O", 0.6829, 0.6131, 0.9134], ["Lu", 0.1066, 0.741, 0.7599], ["La", 0.3837, 0.8542, 0.8251], ["O", 0.067, 0.0171, 0.9016], ["O", 0.536, 0.6059, 0.8519], ["N", 0.3535, 0.031, 0.8607], ["O", 0.1314, 0.8342, 0.9646], ["N", 0.9149, 0.0614, 0.6867], ["O", 0.1275, 0.119, 0.8402], ["O", 0.9305, 0.0437, 0.7861], ["N", 0.9066, 0.3993, 0.6908], ["O", 0.8455, 0.1589, 0.6317], ["Lu", 0.8335, 0.5024, 0.6572], ["La", 0.0918, 0.8782, 0.8641], ["Lu", 0.4625, 0.1024, 0.7384], ["O", 0.0045, 0.0151, 0.9636], ["O", 0.5188, 0.8514, 0.6882], ["O", 0.1467, 0.3383, 0.9632], ["O", 0.6716, 0.8292, 0.9637], ["N", 0.4325, 0.7301, 0.9018], ["Lu", 0.5166, 0.6501, 0.9373], ["La", 0.745, 0.5794, 0.7324], ["N", 0.9457, 0.8005, 0.7525], ["O", 0.0576, 0.3051, 0.9009], ["O", 0.5052, 0.0011, 0.6337], ["Lu", 0.7026, 0.5754, 0.8673], ["La", 0.8437, 0.7904, 0.8005], ["Lu", 0.4517, 0.5836, 0.8062], ["La", 0.6146, 0.373, 0.7997], ["O", 0.6875, 0.1998, 0.911], ["Lu", 0.3541, 0.2416, 0.858], ["O", 0.0042, 0.4961, 0.6317], ["N", 0.2599, 0.5917, 0.8301], ["La", 0.4534, 0.2977, 0.666], ["O", 0.9286, 0.2723, 0.8247], ["N", 0.6407, 0.0006, 0.8472], ["O", 0.3291, 0.6587, 0.6361], ["La", 0.0099, 0.0375, 0.7347], ["O", 0.6603, 0.0713, 0.7441], ["N", 0.4744, 0.981, 0.9598], ["O", 0.3272, 0.1842, 0.9621], ["O", 0.4776, 0.1105, 0.6909], ["La", 0.6989, 0.0971, 0.6729], ["O", 0.846, 0.6841, 0.6328], ["Lu", 0.6262, 0.8224, 0.8728], ["O", 0.5988, 0.3418, 0.8573], ["Lu", 0.6659, 0.0158, 0.9374], ["La", 0.1186, 0.4186, 0.6665], ["O", 0.3093, 0.8514, 0.7354], ["O", 0.5059, 0.4891, 0.9652], ["O", 0.6047, 0.336, 0.7475], ["O", 0.5678, 0.8213, 0.7943], ["O", 0.8308, 0.5896, 0.8301], ["La", 0.3282, 0.8727, 0.6685], ["La", 0.2501, 0.0732, 0.7951], ["La", 0.5323, 0.3221, 0.9314], ["N", 0.3553, 0.3363, 0.9007], ["La", 0.8813, 0.3224, 0.7375], ["La", 0.1237, 0.2993, 0.7968], ["La", 0.926, 0.3665, 0.9332], ["La", 0.9142, 0.8213, 0.9307], ["O", 0.6648, 0.327, 0.6336], ["O", 0.7706, 0.9472, 0.9063], ["O", 0.5742, 0.6475, 0.7217], ["Lu", 0.168, 0.2039, 0.9313], ["O", 0.6429, 0.5903, 0.7827], ["O", 0.4974, 0.4894, 0.632], ["O", 0.7033, 0.357, 0.9654], ["O", 0.0404, 0.7239, 0.902], ["O", 0.3319, 0.4257, 0.6876], ["La", 0.5579, 0.6648, 0.6691], ["La", 0.0049, 0.5272, 0.8201], ["O", 0.0836, 0.2869, 0.7462], ["O", 0.1419, 0.8087, 0.8059], ["La", 0.9365, 0.1085, 0.8683], ["O", 0.8342, 0.8267, 0.8572], ["La", 0.2752, 0.7971, 0.9326], ["O", 0.83, 0.1666, 0.9646], ["O", 0.1422, 0.2865, 0.6306], ["La", 0.9671, 0.0159, 0.6463], ["O", 0.6981, 0.8515, 0.6329], ["La", 0.2893, 0.5091, 0.8775], ["N", 0.3784, 0.3368, 0.8096], ["O", 0.3456, 0.661, 0.9638], ["La", 0.724, 0.0714, 0.7972]]}, "definitions": "The barrier for holes is the channel's valence edge less the insulator's, and that for electrons is the insulator's conduction edge less the channel's. By our own rule, the glass's valence edge passes over one filled level for every 20 anions, which in oxides usually puts it 0.2 to 0.7 eV under the highest, and with nitrogen can put it further. Its conduction edge passes over up to as many empty levels that are spread over fewer than ten atoms.", "notes_on_the_results": {"caveats": ["Half or more of this design's stacks partly crystallised, so its mean barriers aren't those of a wholly amorphous insulator."]}, "run_times": ["r²SCAN and HSE06 on the channel's crystal (8 atoms): 8 s on 16 vCPUs (Intel Xeon).", "melt, quench and vibrations of the glass with PET-MAD, 6 runs (95 atoms): 1,279 to 1,989 s each on 4 vCPUs (AMD EPYC).", "r²SCAN relaxation of the glass in the DFT code, 6 runs (95 atoms): 435 to 1,860 s each on 16 vCPUs (Intel Xeon).", "levels of the glass in the DFT code, once with HSE06 and twice with dielectric-dependent PBE0, 6 runs (95 atoms): 845 to 1,136 s each on 16 vCPUs (Intel Xeon).", "melt and quench of the insulator on the channel with PET-MAD, 10 runs (264 atoms): 1,135 to 1,459 s each on 16 vCPUs (AMD EPYC).", "r²SCAN relaxation of the stack in the DFT code, 10 runs (360 atoms): 376 to 1,543 s each on 16 vCPUs (Intel Xeon)."]}